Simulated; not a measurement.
{"formula": "Cu3Au", "space_group": "Pm-3m", "property": "the elastic constants, and the bulk, shear and Young's moduli", "method": {"name": "small strains, starting from the crystal as relaxed in optB86b-vdW", "program": "VASP 6.6.1", "run_in": "optB86b-vdW", "as_run": ["VASP strained the relaxed crystal, in optB86b-vdW."], "in_general": "The cell is strained slightly along each independent direction, its atoms are relaxed, and the elastic constants are read from the stresses, in the ground state's own method and magnetic order. The moduli are Hill's means for a dense polycrystal at 0 K. They say how a perfect crystal gives at first, and nothing of when it yields or breaks. Our DFT code, VASP or ABINIT gives the forces and stresses, and our own scripts fit the constants to them. Outside our DFT code they also relax the atoms, and they correct VASP's stress for its cutoff."}, "notes": ["VASP strained the relaxed crystal, in optB86b-vdW."], "values": {"bulk_modulus_in_GPa": 153, "shear_modulus_in_GPa": 49, "Young's_modulus_in_GPa": 132}, "structure": {"cell": {"a": 3.751}, "sites": [["Cu", "3c", 0, 0.5, 0.5], ["Au", "1a", 0, 0, 0]], "relaxed_in": "optB86b-vdW", "starting_structure": "a measured one from the Crystallography Open Database"}, "notes_on_the_results": {"notes": ["Elastic constants in GPa (atoms relaxed under strains of about 2%): C₁₁ = 191, C₁₂ = 134, C₄₄ = 69.9.", "A polycrystal, by Hill's mean: bulk modulus 153 GPa, shear modulus 48.8 GPa, Young's modulus 132 GPa, Poisson's ratio 0.36."]}, "run_times": {"this_calculation": ["The learned potential PET-OMat, finite-difference Hessian to precondition DFT's relaxation, 2 runs (4 atoms): 1 s each on 4 vCPUs (AMD EPYC).", "VASP, optB86b-vdW relaxation in a fixed cell for the elastic constants, 2 runs (4 atoms, 20×20×20 k-mesh, 1 step): 4.8 to 5.5 min each on 16 vCPUs.", "Together these used 2.7 vCPU-hours."]}}